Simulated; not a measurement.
{"subject": "ZnO with Zr on 1.39% of the Zn sites (5.9×10²⁰ cm⁻³)", "series": ["Dopants on 1.39% of the Zn sites of ZnO (5.9×10²⁰ cm⁻³)", "Zr on Zn in ZnO"], "host": {"name": "ZnO", "space_group": "P6_3mc", "conventional_vectors_ang": {"a": [3.235, 0.0, 0.0], "b": [-1.618, 2.802, 0.0], "c": [0.0, 0.0, 5.212]}, "about": "Its lattice was relaxed beforehand in our DFT code, with r²SCAN.", "conduction_edge_at": "Γ", "valence_edge_at": "Γ"}, "cell": {"about": "One neutral dopant in a periodic cell with the undoped lattice, so the dopants form an ordered array, all of them substitutional, with no pairs, clusters or compensating defects. It doesn't show whether so much can be dissolved, or how much of it would be active in a real sample. In particular, one neutral dopant can't form a negative DX centre by taking another's electron.", "formula": "Zn71O72Zr", "nearest_dopants_apart_ang": 11.2, "vectors_ang": [[-9.706, -5.604, 0.0], [-9.706, 5.604, 0.0], [0.0, 0.0, -15.635]]}, "structure": {"method": "r²SCAN in VASP 6.6.1 (our patched build), on a k-mesh of 3×3×3, through Γ, with our own optimiser. PBEsol first relaxed 6 starts with no symmetry in a cell of 72 atoms: the dopant on its site, with its neighbours moved out or in, with a bond broken in either of two ways, and shaken. r²SCAN then relaxed the lowest few there, each with the symmetry that it nearly had, and the best once more with no symmetry and a bond stretched. That search was repeated in a cell of 32 atoms, where free electrons cost more, and its best form, if new, was tried too. The lowest, and up to five others that might be lower at this concentration, were then relaxed in this cell. A form with less symmetry is taken only if it's lower by about 0.03 eV. In r²SCAN, a dopant whose valence differs from the replaced atom's began with a moment, and unless one is given lost it, or was lower without it. A hybrid's own relaxation, which wasn't run, might trap a carrier that this leaves free.", "known_error": "The search can miss a lower form for a dopant with two or more spare electrons. ", "site": "Zn site, beside 4 O", "point_group": "3m", "keeps_the_site's_symmetry": true, "dopant's_move_ang": 0.11, "bonds_ang": ["O 1.983", "O 1.983", "O 1.983", "O 1.992"], "the_replaced_atom's_bonds_ang": ["O 1.971", "O 1.971", "O 1.971", "O 1.978"], "atoms_near_the_dopant_ang": ["Zr 0.000 0.000 0.000", "O -1.655 -0.956 -0.528", "O 0.000 1.911 -0.528", "O 1.655 -0.956 -0.528", "O 0.000 0.000 1.992", "O 0.000 0.000 -2.946", "Zn -1.688 -0.975 -2.614", "Zn 0.000 1.949 -2.614", "Zn 1.688 -0.975 -2.614", "Zn -3.345 0.014 0.125", "Zn 1.660 -2.904 0.125", "Zn -1.660 -2.904 0.125", "Zn 1.685 2.890 0.125", "Zn -1.685 2.890 0.125", "Zn 3.345 0.014 0.125", "Zn -1.672 -0.965 2.775", "Zn 0.000 1.931 2.775", "Zn 1.672 -0.966 2.775", "O 0.000 -3.704 -0.527", "O 3.208 1.852 -0.527", "O -3.208 1.852 -0.527", "O -3.225 0.001 2.078", "O 1.612 -2.793 2.078", "O -1.612 -2.793 2.078", "O 1.613 2.793 2.078", "O -1.613 2.793 2.078", "O 3.225 0.001 2.078"]}, "lattice_strain": {"method": "r²SCAN in VASP 6.6.1 (our patched build): the doped cell's stress, less the undoped cell's and corrected for the plane waves' cutoff and the forces left on its atoms, over the host's stiffness. This is the strain that would free the cell, to first order, averaged over the dopant's orientations. It includes the free carriers' own effect. The bands below are at the undoped lattice, and the gap's further change is the undoped host's under this strain, in r²SCAN.", "known_error": "Against measured lattices, for 17 dopants in Si, Ge, diamond, GaAs, GaSb and two oxides, the median error in the strain over the dopants' density was 0.25 Å³, or 9%, with every sign right, which passed our check. In those oxides, Nb's in SrTiO₃ was 1% too large, and Sn's in In₂O₃ 37% too small. It has no layered host.", "mean_linear_strain_percent": 0.28, "by_axis_percent": {"across c": 0.335, "along c": 0.172}, "linear_strain_over_the_dopants'_density_ang3": 4.77, "gap's_further_change_eV": -0.011}, "bands": {"method": "Each method is a self-consistent run in VASP 6.6.1 (our patched build) on the structure above, with a Gaussian smearing of 0.08 eV and no spin–orbit coupling. Our own script unfolds its orbitals by projecting them on the host's Bloch states. A doped cell's band edge is where most of the weight of the host's edge state has gone, so the dopant's own states may lie in the gap beyond it. Where the dopant splits degenerate states, an edge or valley is the mean of those that fold onto one k-point of the cell. Changes are from the same cell with no dopant, and an edge's own shift is against the mean potential at the cores of the host's atoms beyond the dopant's neighbours. A share on an atom is that of the weight within all the atoms' spheres. Carriers count as free where over half of their orbital (or 35%, if that gives a whole number of them) lies on the host's few states nearest the edge, or nearly all on its nearest dozen, and the edge itself holds some. Two filled orbitals that share one such state evenly count as one. The plane waves reach 430 eV, with the PAW files O_GW, Zn_GW and Zr_sv. The undoped host's Fermi surface for that many carriers comes from fine k-meshes of its primitive cell, in the same method, at 0 K, and gives the rigid bands' values. The unfolded band's shift and slope at one pair of k-points then give the values with the dopant, and those with the same carriers in a uniform background in its place. Those points lie away from the array's Bragg planes, on HSE06's surface for the nearest of 0.5, 1, 2 or 3 carriers in the cell. An ordered array also slows an orbital just by mixing in the host's states that it folds nearby, as a random alloy wouldn't. So the slope is divided by that which the same mixture of up to 14 of the nearest would have in the rigid bands. The Fermi level and the edges keep the array's repulsion between those states, except among nearly level ones, whose mean is taken. The optical mass is ne²/ε₀ωp², with ωp unscreened, so a measured plasma edge lies lower by about √ε∞. It has no enhancement by phonons. None of these functionals has the carriers' dynamical screening, which narrows a real doped crystal's gap, and only the hybrid has part of their exchange. The absorption edge is the lowest vertical transition that the carriers don't block, whether or not it's allowed, with no excitons or band tails. The band that holds no carriers is taken to shift as its edge does. The array folds host states near the conduction edge onto each other, and the dopant's self-consistent potential mixes them. The scattering potential is the root-mean-square matrix element between those that first become nearly level, about 0.54 eV from the edge and 0.40 Å⁻¹ apart, times the cell's volume. Where a second band is nearly level at the same wavevector, the mean includes the element with it too, which may be zero by symmetry. In the Born approximation the rate of scattering between them goes as its square. It isn't a mobility, and says nothing of scattering between other states. It's left out where the dopant mixes them strongly with further levels. Levels are from the doped cell's valence edge, and their ranges are over the k-points that were run. The dopant's own are the states with over a quarter of their weight on it, within the energies that were looked at.", "known_error": "The masses missed our check against measured plasma energies: for 10 pairs of host and dopant, HSE06's median error was 32%, and the meta-GGAs' 19 to 34%. In HSE06, Mo in In₂O₃ got no mass, and counts as a miss. P in Ge was within 1%, Sn in In₂O₃ about 10% too light, C in GaAs 45% too heavy, and Nb in SrTiO₃ 65% too light. Two labs' masses for Al in ZnO themselves differ by a factor of 1.8. The rise of the absorption edge, or of the Fermi level over the valence edge, missed our check: for 10 donors in oxides and GaN, HSE06's was always above the measured one, by a median of 0.24 eV, or 82%, and the meta-GGAs' by 0.23 to 0.29 eV. It had the right order in 39 of the 41 pairs of one lab's samples that differ by over 0.05 eV. The gap's narrowing by carriers missed our check: for Si in β-Ga₂O₃ and Zn in GaAs, HSE06 gave only about 12% of that inferred from measurements, and the meta-GGAs about 5%. In our tests on F in ZnO and Al in Si, a cutoff of 620 eV with finer grids moved the meta-GGAs' change of gap, Fermi level and mass by at most 1%. For Al in 54 atoms of Si, a finer k-mesh moved HSE06's by 3%, 1% and under 1%. The array's shape matters. For 147 dopants in two shapes of cell, scaled to one concentration, r²SCAN's change of gap differed by a median of 0.012 eV (28% of it), and for one in ten by over 0.04 eV, or more than its own size. Between two shapes of cell, for 120 donors and acceptors in r²SCAN, the dopant's effect on the Fermi level differed by a median of 0.006 eV (2% of its depth), and for one in ten by over 0.04 eV (9%). Its effect on the mass differed by under 4% of the mass for nine in ten.", "r²SCAN, a meta-GGA": {"k_mesh": "3×3×3, through Γ", "spin": "It was run without spin.", "outcome": "Each dopant gives 2 free electrons to the host's conduction band, or 1.2×10²¹ cm⁻³.", "undoped_gap_eV": 1.232, "gap_change_eV": -0.016, "conduction_edge": {"shift_eV": -0.026, "weight_kept_percent": 98, "on_the_dopant_percent": 0.6}, "valence_edge": {"shift_eV": -0.01, "weight_kept_percent": 92, "on_the_dopant_percent": 0.0, "split_between": [{"shift_eV": -0.297, "weight_percent": 17}, {"shift_eV": 0.055, "weight_percent": 75}]}, "free_electrons": {"with_the_dopant": {"fermi_level_above_the_conduction_edge_eV": 1.203, "fermi_level_above_the_valence_edge_eV": 2.419, "absorption_edge's_rise_eV": 1.321, "optical_mass_in_electron_masses": 0.473, "unscreened_plasma_energy_eV": 1.85}, "undoped_in_a_uniform_background": {"gap_change_eV": -0.025, "fermi_level_above_the_conduction_edge_eV": 1.222, "absorption_edge's_rise_eV": 1.332, "optical_mass_in_electron_masses": 0.469, "unscreened_plasma_energy_eV": 1.86}, "undoped_with_rigid_bands": {"fermi_level_above_the_conduction_edge_eV": 1.216, "absorption_edge's_rise_eV": 1.35, "optical_mass_in_electron_masses": 0.47, "optical_mass_by_axis": {"across c": 0.477, "along c": 0.457}, "unscreened_plasma_energy_eV": 1.86, "states_at_the_fermi_level_per_eV_cm3": 2e+21}, "rigid_bands'_change_with_spin_orbit_coupling": {"fermi_level's_depth_eV": 0.001, "optical_mass_percent": 0}}, "band_at_the_fermi_surface": {"slope_over_the_undoped_band's": 0.99, "with_only_the_seven_nearest_put_down_to_the_array": 0.99, "with_the_array's_own_slowing": 0.99, "weight_kept_percent": 98, "on_the_dopant_percent": 0.5, "on_the_replaced_atom_when_undoped_percent": 0.6}, "scattering_potential_for_electrons_eV_ang3": 63.0, "dopant's_own_levels": [{"shell": "d", "lies": "in the conduction band", "mean_eV": 4.05, "range_eV": [4.02, 4.16], "filled_percent": 0, "on_the_dopant_percent": 66}], "energies_looked_at_eV": [-1.1, 4.7]}, "TASK, a meta-GGA made for band gaps": {"k_mesh": "3×3×3, through Γ", "spin": "It was run without spin.", "outcome": "Each dopant gives 2 free electrons to the host's conduction band, or 1.2×10²¹ cm⁻³.", "undoped_gap_eV": 2.066, "gap_change_eV": -0.057, "conduction_edge": {"shift_eV": -0.063, "weight_kept_percent": 98, "on_the_dopant_percent": 0.6}, "valence_edge": {"shift_eV": -0.005, "weight_kept_percent": 92, "on_the_dopant_percent": 0.0, "split_between": [{"shift_eV": -0.303, "weight_percent": 17}, {"shift_eV": 0.063, "weight_percent": 75}]}, "free_electrons": {"with_the_dopant": {"fermi_level_above_the_conduction_edge_eV": 1.135, "fermi_level_above_the_valence_edge_eV": 3.144, "absorption_edge's_rise_eV": 1.216, "optical_mass_in_electron_masses": 0.463, "unscreened_plasma_energy_eV": 1.87}, "undoped_in_a_uniform_background": {"gap_change_eV": -0.061, "fermi_level_above_the_conduction_edge_eV": 1.149, "absorption_edge's_rise_eV": 1.226, "optical_mass_in_electron_masses": 0.458, "unscreened_plasma_energy_eV": 1.88}, "undoped_with_rigid_bands": {"fermi_level_above_the_conduction_edge_eV": 1.139, "absorption_edge's_rise_eV": 1.277, "optical_mass_in_electron_masses": 0.46, "optical_mass_by_axis": {"across c": 0.467, "along c": 0.446}, "unscreened_plasma_energy_eV": 1.88, "states_at_the_fermi_level_per_eV_cm3": 2e+21}}, "band_at_the_fermi_surface": {"slope_over_the_undoped_band's": 0.99, "with_only_the_seven_nearest_put_down_to_the_array": 0.99, "with_the_array's_own_slowing": 0.98, "weight_kept_percent": 98, "on_the_dopant_percent": 0.5, "on_the_replaced_atom_when_undoped_percent": 0.6}, "scattering_potential_for_electrons_eV_ang3": 90.0, "dopant's_own_levels": [{"shell": "d", "lies": "in the conduction band", "mean_eV": 4.47, "range_eV": [4.4, 4.57], "filled_percent": 0, "on_the_dopant_percent": 70}], "energies_looked_at_eV": [-1.1, 5.5]}, "LAK, a meta-GGA made for gaps and bonding": {"k_mesh": "3×3×3, through Γ", "spin": "It was run without spin.", "outcome": "Each dopant gives 2 free electrons to the host's conduction band, or 1.2×10²¹ cm⁻³.", "undoped_gap_eV": 1.463, "gap_change_eV": -0.006, "conduction_edge": {"shift_eV": -0.015, "weight_kept_percent": 98, "on_the_dopant_percent": 0.6}, "valence_edge": {"shift_eV": -0.009, "weight_kept_percent": 92, "on_the_dopant_percent": 0.0, "split_between": [{"shift_eV": -0.298, "weight_percent": 17}, {"shift_eV": 0.058, "weight_percent": 74}]}, "free_electrons": {"with_the_dopant": {"fermi_level_above_the_conduction_edge_eV": 1.168, "fermi_level_above_the_valence_edge_eV": 2.624, "absorption_edge's_rise_eV": 1.295, "optical_mass_in_electron_masses": 0.473, "unscreened_plasma_energy_eV": 1.85}, "undoped_in_a_uniform_background": {"gap_change_eV": -0.009, "fermi_level_above_the_conduction_edge_eV": 1.185, "absorption_edge's_rise_eV": 1.309, "optical_mass_in_electron_masses": 0.469, "unscreened_plasma_energy_eV": 1.86}, "undoped_with_rigid_bands": {"fermi_level_above_the_conduction_edge_eV": 1.181, "absorption_edge's_rise_eV": 1.315, "optical_mass_in_electron_masses": 0.469, "optical_mass_by_axis": {"across c": 0.475, "along c": 0.458}, "unscreened_plasma_energy_eV": 1.86, "states_at_the_fermi_level_per_eV_cm3": 2e+21}}, "band_at_the_fermi_surface": {"slope_over_the_undoped_band's": 0.99, "with_only_the_seven_nearest_put_down_to_the_array": 0.99, "with_the_array's_own_slowing": 0.98, "weight_kept_percent": 98, "on_the_dopant_percent": 0.5, "mostly_in_its_shell": "s", "on_the_replaced_atom_when_undoped_percent": 0.6}, "scattering_potential_for_electrons_eV_ang3": 74.0, "dopant's_own_levels": [{"shell": "d", "lies": "in the conduction band", "mean_eV": 4.09, "range_eV": [3.96, 4.17], "filled_percent": 0, "on_the_dopant_percent": 62}], "energies_looked_at_eV": [-1.1, 5.0]}, "no_result": {"HSE06": "It wasn't run in this cell."}, "agreement": "The methods agree on the number of free carriers. At the undoped lattice the gap narrows in r²SCAN and TASK, and changes by no more than 0.01 eV in LAK. Against the rigid bands', the optical mass changes by no more than 8% in r²SCAN, TASK and LAK."}, "run_times": ["PBEsol relaxation of a doped cell in VASP, 6 runs (72 atoms): 418 to 1,419 s each on 16 vCPUs (AMD EPYC).", "r²SCAN relaxation of a doped cell in VASP, 10 runs (32 to 144 atoms): 889 to 10,599 s each on 32 vCPUs (AMD EPYC, Intel Xeon).", "PBEsol relaxation of a doped cell in VASP, 6 runs (32 atoms): 117 to 476 s each on 8 vCPUs (AMD EPYC, Intel Xeon).", "r²SCAN relaxation of a doped cell in VASP, 3 runs (32 atoms): 672 to 3,035 s each on 16 vCPUs (AMD EPYC, Intel Xeon).", "r²SCAN bands of the doped cell in VASP (144 atoms): 5,425 s on 32 vCPUs (AMD EPYC).", "r²SCAN bands of the undoped cell in VASP (144 atoms): 1,624 s on 32 vCPUs (AMD EPYC).", "r²SCAN bands of the undoped cell with carriers in a uniform background in VASP (144 atoms): 2,661 s on 32 vCPUs (AMD EPYC).", "TASK bands of the doped cell in VASP (144 atoms): 4,488 s on 32 vCPUs (AMD EPYC).", "TASK bands of the undoped cell in VASP (144 atoms): 3,917 s on 32 vCPUs (AMD EPYC).", "TASK bands of the undoped cell with carriers in a uniform background in VASP (144 atoms): 2,186 s on 32 vCPUs (Intel Xeon).", "LAK bands of the doped cell in VASP (144 atoms): 2,537 s on 32 vCPUs (AMD EPYC).", "LAK bands of the undoped cell in VASP (144 atoms): 1,735 s on 32 vCPUs (AMD EPYC).", "LAK bands of the undoped cell with carriers in a uniform background in VASP (144 atoms): 2,028 s on 32 vCPUs (AMD EPYC).", "r²SCAN stress of the doped cell in VASP (144 atoms): 2,077 s on 32 vCPUs (AMD EPYC).", "r²SCAN stress of the undoped cell in VASP (144 atoms): 1,878 s on 32 vCPUs (Intel Xeon)."]}